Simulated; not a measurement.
{"formula": "SiO2", "space_group": "P2_1/c", "property": "relaxed structure and formation energy", "method": {"name": "r²SCAN", "program": "dft", "known_error": "On oxides and halides in our tests, it missed measured formation enthalpies by 0.07 eV per atom and volumes by 1% on average. Its competing phases and elements may have used any of our builds. Put on one zero, their energies agreed within 0.13 meV per atom in nine of ten, but about one magnetic run in fifty ended in another state."}, "notes": ["A learned potential took the relaxation's first steps, and DFT finished it. No distortion of lower symmetry was looked for, except any that an order of spins or orbitals brings, so the crystal may be unstable against one.", "The hull is built from a list of measured and predicted phases of these elements, in the same method. Most of those were relaxed by a learned potential and then loosely by DFT, which in a few left the potential's cell as it was.", "A label such as Si1 counts that element's sites, in the structure's order.", "A crystal with this formula and space group has been made, but this one began from another, predicted structure, and needn't have the same arrangement of atoms.", "The formation energy is relative to diamond Si and O₂ molecules.", "The gap in r²SCAN is typically 20 to 30% too narrow, by our tests."], "values": {"formation_energy_eV_per_atom": -3.012, "energy_above_hull_meV_per_atom": 9, "cohesive_energy_eV_per_atom": 6.46, "band_gap_eV": 6.38, "gap_is_direct": false, "least_direct_gap_eV": 6.39, "density_g_per_cm3": 2.36, "volume_Å3_per_atom": 14.11, "magnetic_order": "none", "dimensions_of_bonding": 3, "is_polar": false, "nearest_neighbours_Å": {"Si–O": 1.61}, "neighbours": {"Si1": "4 O at 1.61 Å [SiO₄ tetrahedron]", "Si2": "4 O at 1.61 Å [SiO₄ tetrahedron]", "O1": "2 Si at 1.61 Å (142° apart)", "O2": "2 Si at 1.61 Å (156° apart)", "O3": "2 Si at 1.61 Å (155° apart)", "O4": "2 Si at 1.61 Å (143° apart)"}, "shortest_distances_of_other_pairs_Å": {"Si–Si": 3.05}, "lowest_mixture_of_other_formulas": [{"formula": "Si6O13", "space_group": "C2/m", "share_of_atoms": 0.745, "formation_energy_eV_per_atom": -2.693, "structure_is_from": "the Materials Project"}, {"formula": "Si5O8", "space_group": "P1", "share_of_atoms": 0.255, "formation_energy_eV_per_atom": -2.453, "structure_is_from": "the Materials Project"}], "energy_above_that_mixture_meV_per_atom": -380}, "measured": ["Measured on SiO2 (amorphous, fused silica): band gap 9.0 eV (298 K).", "Measured on SiO2 (phase not stated): band gap 9.0 eV (indirect).", "Measured on SiO2 (phase not stated): cohesive energy 1864.9 kJ/mol (298 K).", "Measured on SiO2 (α-quartz, P3121): cohesive energy 6.3861 eV per atom (0 K).", "Measured on SiO2 (amorphous, silica glass): cohesive energy 6.42 eV per atom (mean atomisation enthalpy).", "Measured on SiO2 (hexagonal): density 2650 kg/m³ (298 K).", "Measured on SiO2 (phase not stated): density 2.65 g/cm³ (crystalline).", "Measured on SiO2 (phase not stated): formation enthalpy -910.9 kJ/mol (298.15 K, solid).", "Measured on SiO2 (alpha quartz, P3121): formation enthalpy -910.94 kJ/mol.", "Measured on SiO2 (low-temperature quartz, P3121): formation enthalpy -911.5 kJ/mol, or -3.149 eV/atom (298 K).", "Measured on SiO2 (P42/mnm): optical gap 8.75 eV (single crystal, 290 K, optical absorption threshold).", "Measured on SiO2 (P3121): volume 12.62 Å³/atom (diffraction).", "Measured on SiO2 (P3221): volume 12.57 Å³/atom (diffraction)."], "structure": {"cell": {"a": 5.102, "b": 8.171, "c": 9.377, "beta": 119.96}, "sites": [["Si", "4e", 0.1559, 0.2502, 0.105], ["Si", "4e", 0.2126, 0.6023, 0.2521], ["O", "4e", 0.0063, 0.1174, 0.1704], ["O", "4e", 0.0789, 0.7062, 0.0839], ["O", "4e", 0.2403, 0.0873, 0.7168], ["O", "4e", 0.4582, 0.1737, 0.118]], "relaxed_in": "r²SCAN", "before_relaxation": {"source": "a calculated one from the Materials Project", "space_group": "P2_1/c", "cell": {"a": 5.113, "b": 8.156, "c": 9.377, "beta": 120.03}, "sites": [["Si", "4e", 0.1538, 0.2491, 0.1038], ["Si", "4e", 0.2143, 0.6016, 0.253], ["O", "4e", 0.002, 0.1168, 0.1683], ["O", "4e", 0.0791, 0.7065, 0.0852], ["O", "4e", 0.2391, 0.0883, 0.716], ["O", "4e", 0.4556, 0.1718, 0.1177]]}}, "notes_on_the_results": {"notes": ["Through its 4 O, each Si shares corners with 4 Si (Si–O–Si 142 to 156°).", "The crystal lies 9 meV per atom above another structure of this formula, a measured one (COD 9005017) in space group P3_221. That structure has a formation energy of −3.021 eV per atom and 12.6 Å³ per atom, and is listed with 9 atoms in its primitive cell. On its own mesh of k-points, that structure's gap is 6.6 eV in r²SCAN.", "No moments survive from a start with parallel spins.", "The band gap is indirect, from a point near k = (0.5, 0, −0.42) to Γ. The least direct gap lies at Γ. Here k is in the reciprocal axes of the conventional cell."]}, "run_times": {"relaxation_and_ground_state": ["The learned potential PET-MAD, first guess at the structure, which DFT may not use (24 atoms): 10 s on 4 vCPUs (Intel Xeon).", "r²SCAN single point, 2 runs (24 atoms): 5 s (36 k-points, spin-polarised) and 13 s (120 k-points) on 16 vCPUs.", "r²SCAN relaxation (24 atoms, 36 k-points, 5 steps): 5 s on 16 vCPUs (AMD EPYC).", "r²SCAN single point with band energies, 2 runs (24 atoms, 36 k-points): 3 s (bands at 20 k-points) and 5 s (bands at 73 k-points) on 16 vCPUs (AMD EPYC).", "r²SCAN single point with band energies (24 atoms, 36 k-points, bands at 10 k-points): 20 s on 4 vCPUs (Intel Xeon).", "Together these used 10 vCPU-minutes."]}}